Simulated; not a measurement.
{"formula": "V3AlB4", "space_group": "Pmmm", "property": "orbital make-up of the electronic states", "method": {"name": "r²SCAN, with Löwdin's projections of the states", "program": "our DFT code", "known_error": "In our tests on 61 crystals, our DFT code and VASP agreed within 0.05 eV on a centre and 1 point on a share nine times in ten, but another choice of orbitals often changes a share by 10 to 60% of itself, and typically moves a centre by 0.1 eV, or by 0.3 for an early metal's d and 0.7 for a metal's p."}, "notes": ["Our DFT code projects the states on free atoms' orbitals, made orthogonal by Löwdin's method, and our own script averages over energy, so counts and shares are approximate.", "A shell's centre is the mean energy of the middle 80% of its filled states, over all its element's atoms, and its marks are the means around their 10% and 90% points. Its count includes its share of the bonds, so a formally empty shell has one too.", "Energies are from the Fermi level, and states are counted down to −17 eV. A shell may have gaps between its marks, so its centre is a mean and needn't be a level. Weight in a distant band can pull a mark far out, and the centre too.", "Densities of states are of both spins, and are converged to about 5%, except beside narrow peaks and in dips. Those at the Fermi level are averaged over about 0.1 eV, so beside a steep edge they take in its tail.", "The rest of the states lies in shells that aren't named, such as most elements' outer s, or in no orbital, as between the atoms. Most metals' empty p shells aren't projected on, so their neighbours' counts and shares take in part of that weight."], "caution": "The crystal's structure or ground state is in some doubt; see the notes after the results.", "structure": {"cell": {"a": 2.966, "b": 3.049, "c": 8.16}, "sites": [["V", "1a", 0, 0, 0], ["V", "2s", 0.5, 0, 0.2984], ["Al", "1g", 0, 0.5, 0.5], ["B", "2r", 0, 0.5, 0.2189], ["B", "2t", 0.5, 0.5, 0.1069]], "relaxed_in": "r²SCAN", "starting_structure": "a calculated one from the Open Quantum Materials Database"}, "values": {"filled_shells": {"V 3d": {"electrons_per_atom": 4.0, "centre_eV": -2.56, "lower_mark_eV": -6.6, "upper_mark_eV": -0.3}, "Al 3p": {"electrons_per_atom": 2.2, "centre_eV": -4.02, "lower_mark_eV": -8.5, "upper_mark_eV": -1.9}, "B 2p": {"electrons_per_atom": 2.6, "centre_eV": -5.42, "lower_mark_eV": -10.0, "upper_mark_eV": -2.5}}, "states_at_the_fermi_level_per_eV_per_atom": 0.45, "mean_states_per_eV_per_atom_in_ranges_from_the_fermi_level": {"−1.5 to 0 eV": 0.39, "−0.3 to 0 eV": 0.5, "0 to 0.3 eV": 0.52, "0 to 1.5 eV": 0.45}, "shares_at_the_fermi_level_percent": {"V 3d": 85, "B 2p": 8, "Al 3p": 2, "the rest": 5}, "states_at_the_fermi_level_per_eV_per_atom_of_its_element": {"V 3d": 1.02, "Al 3p": 0.085, "B 2p": 0.069}}, "ground_state": {"method": "r²SCAN", "program": "our DFT code", "energy_above_hull_meV_per_atom": 53, "magnetic_order": "ferromagnetic"}, "notes_on_the_results": {"notes": ["Within 1.5 eV of the Fermi level the density of states, per eV and atom and averaged over about 0.1 eV, is highest (0.73) at −0.45 eV. It stays above half of that from −0.72 to +0.58 eV. Within 1.5 eV of the Fermi level it is lowest (0.20) at −1.25 eV.", "The remaining notes are on the crystal's structure and ground state.", "DFT often gives a metal weak moments that the real one lacks, so this one's may not be real."]}, "run_times": {"this_property": ["Our DFT code, r²SCAN single point with density of states (8 atoms, 720 k-points, 3,696-point k-mesh for the density of states, spin-polarised): 30 s on 16 vCPUs (AMD EPYC)."]}}